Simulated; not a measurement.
{"formula": "Na3Y2BiSe6", "space_group": "C2/m", "property": "effective masses", "method": {"name": "r²SCAN+rVV10 without spin–orbit coupling or phonons, as the bare bands' conductivity masses, averaged over each edge's carriers at 300 K", "program": "The DFT code and BoltzTraP2 26.3.1", "known_error": "Without spin–orbit coupling, masses in compounds of Tl, Pb, Bi, Po or At can be far off, and in our tests on two lead chalcogenides were about four times the measured ones or more."}, "notes": ["A carrier's mass is the harmonic mean over directions.", "The distance to the next band is the least at one k-point, among the states within 0.1 eV of the edge.", "Spin–orbit coupling on its heavy atoms can change the masses markedly.", "Coordinates of k are in the reciprocal axes of the conventional cell.", "The remaining notes are on the crystal's structure and ground state.", "Without spin–orbit coupling, the gap in r²SCAN+rVV10 of a compound of Pb, Bi or Po can be far wider than the real one, as it is in PbTe and Bi₂Te₃.", "With spin–orbit coupling a gap in r²SCAN+rVV10 is usually too narrow, so it needn't be nearer the real one than the gap without."], "values": {"electron_mass_mₑ": 0.78, "electron_masses_by_direction_mₑ": {"at 10° from [101]": 0.67, "along b": 0.78, "at 11° from [10−1]": 0.93}, "electron_density_of_states_mass_mₑ": 1.3, "effective_density_of_conduction_states_at_300_K_per_cm3": 3.7e+19, "conduction_bottom_at": "zone-boundary point k = (0, 1, 0)", "distance_to_the_next_conduction_band_eV": 0.18, "hole_mass_mₑ": 1.3, "hole_masses_by_direction_mₑ": {"at 7° from a": 0.86, "along b": 1.1, "at 7° from the normal to the ab plane": 5.4}, "hole_density_of_states_mass_mₑ": 4.9, "effective_density_of_valence_states_at_300_K_per_cm3": 2.7e+20, "valence_top_at": "near k = (0.17, 0.25, 0.17)", "distance_to_the_next_valence_band_eV": 0.1}, "structure": {"cell": {"a": 7.176, "b": 12.43, "c": 7.288, "beta": 109.17}, "sites": [["Na", "2a", 0, 0, 0], ["Na", "4g", 0, 0.3374, 0], ["Y", "4h", 0, 0.1672, 0.5], ["Bi", "2d", 0, 0.5, 0.5], ["Se", "4i", 0.2385, 0, 0.7351], ["Se", "8j", 0.2486, 0.3302, 0.736]], "relaxed_in": "r²SCAN+rVV10", "starting_structure": "a calculated one from the Alexandria database"}, "ground_state": {"method": "r²SCAN+rVV10", "program": "dft", "energy_above_hull_meV_per_atom": 2, "magnetic_order": "none"}, "run_times": {"this_property": ["r²SCAN+rVV10 single point with band energies, 5 runs (12 atoms, 36 k-points): from 18 s (bands at 291 k-points) to 31 s (bands at 320 k-points) on 16 vCPUs (Intel Xeon), summing to 2.1 min.", "r²SCAN+rVV10 single point with band energies (12 atoms, 36 k-points, bands at 1 k-point): 22 s on 4 vCPUs (Intel Xeon).", "BoltzTraP2, band interpolation and Boltzmann transport (12 atoms, 7 bands, 575 irreducible k-points): 7 s on 4 vCPUs (AMD EPYC).", "Together these used 36 vCPU-minutes."]}}